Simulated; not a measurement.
{"material": "amorphous SiO₂/largely crystalline HfO₂ with an oxide layer of 75% Ba and 25% V", "family": "dipole layers between amorphous silica and largely crystalline hafnia", "design": {"dopant": "V", "codopant": "Ba", "share": 75}, "added_cations_1e14_per_cm2": {"Ba": 5.44, "V": 1.81}, "method": "Learned potentials made this structure. NEP89 quenched the two films, and PET-MAD relaxed them, and then, with every mass set to 25 u, melted the middle of the stack at 5000 K, held it at 3200 K for 4.5 ps, cooled it to 1400 K in 9 ps and then to 100 K, and relaxed it. r²SCAN at 500 eV (PAW, Γ point, dipole correction) then relaxed it for up to 12 steps, towards 0.12 eV/Å. Atoms tagged 0 stayed where the potentials put them, and those tagged 2 moved as one body. The undoped stacks' and crystalline oxides' values were calculated beforehand in the DFT code, with the same PAW files. A threshold shift is the vacuum step of a blank, which is the same stack with a layer of HfO₂, less this stack's.", "check_against_measurements": "This method missed its check: for six elements, differences between mean shifts were 0.32 V off, where 0.25 was allowed and predicting no change gives 0.44. That supports a large change's direction, and not its size. The other quantities are unchecked. No measured shift was compared for Ba. No measured shift was compared for V.", "limits": "There is no silicon channel, gate metal or fixed charge, and the layer was put at the interface by hand. The potentials have no explicit long-range electrostatics. PET-MAD's energies favour large dipoles more than r²SCAN's do, so it probably exaggerates differences between layers. The slab's free faces can set its gap. The melt's height is fixed by an assumed volume for each oxide, which the added thickness mostly repeats.", "note": "This is one small glass. Its step scatters from glass to glass by 0.6 to 1.2 V, depending on the layer, so only the mean of many is a prediction. A state's shares are as the DFT code divides it among the atoms, and another division would give other shares.", "zero_of_the_shifts": "The blank only adds HfO₂ to HfO₂, which should shift nothing, yet its vacuum step lies 0.26 ± 0.05 V from that of the stack with no layer, for an unknown cause. So the zero of these shifts is unsure by about that much, and those from the blank were mostly more negative than the measured ones.", "threshold_shift_of_all_cells_V": {"mean": -1.229, "standard_error": 0.091, "cells": 128, "mean_from_the_stack_with_no_layer": -0.965}, "r2SCAN": {"vacuum_step_hafnia_less_silica_eV": 0.002, "slab_gap_eV": 1.799, "highest_filled_state_shares": {"O": 0.96, "Si": 0.0, "Hf": 0.04, "Ba": 0.0, "V": 0.0}, "lowest_empty_state_shares": {"O": 0.25, "Si": 0.01, "Hf": 0.01, "Ba": 0.01, "V": 0.72}, "threshold_shift_V": -2.005, "largest_force_left_eV_per_angstrom": 0.09, "dopants": {"Ba": {"effective_coordination_number": 5.97, "oxygen_bond_angstrom": 2.738, "share_of_its_oxygens_on_Si": 0.58, "share_of_its_oxygens_on_Hf": 0.48}, "V": {"effective_coordination_number": 4.21, "oxygen_bond_angstrom": 1.784, "share_of_its_oxygens_on_Si": 0.27, "share_of_its_oxygens_on_Hf": 0.55}}, "Si_O_Si_bridges": 41, "oxygens_on_one_Si": 14, "O_O_bonds": 0}, "structure_from_the_learned_potentials": {"cell_angstrom": [10.5, 10.5, 30.0], "elements": "O O Si O Si Si Si O O O O Si O O O O O O O Si O Si O Si O Si Si O O Si O Si O O O O O Si O O Si O Si Si O O Si O O O O Si Si O O O Si O Si O O O O O O O O Si O Si Si O Hf O O Hf O Hf O O Hf O Hf O O O O O Hf Hf O O Hf O O O O Hf O O Hf O O O O O O O Hf Hf O O O O Hf O Hf O Hf Hf O O Hf Hf Hf O O Hf O O Hf O Hf O O O O Hf O Hf O O O O Ba O Ba V O O O Ba O O Ba O Ba V O O O O Ba", "tags": "0111000110110110100101010110110110111100010001011111101100011000100111012211111112222121122112112121121111221221212222211222112122222111221121211111111111111111111", "positions_angstrom": [[1.367, 3.552, 9.037], [0.686, 3.419, 11.565], [6.941, 4.772, 9.542], [6.815, 3.358, 12.556], [2.68, 0.043, 7.242], [1.785, 3.06, 7.54], [7.221, 2.867, 5.925], [4.757, 8.754, 13.266], [9.063, 9.684, 10.854], [1.906, 1.447, 7.473], [6.521, 9.087, 11.355], [7.286, 6.638, 15.07], [5.672, 4.278, 8.629], [5.878, 7.269, 15.523], [4.649, 4.92, 12.904], [3.459, 10.0, 8.588], [3.721, 2.455, 12.954], [0.466, 3.497, 6.615], [2.461, 7.602, 8.567], [3.601, 3.901, 13.721], [6.526, 1.433, 5.524], [4.794, 8.207, 16.34], [8.234, 2.994, 7.278], [7.525, 10.072, 10.548], [9.153, 5.465, 6.548], [6.225, 4.905, 12.547], [0.028, 0.08, 13.445], [6.089, 9.77, 6.758], [7.28, 1.051, 11.117], [4.917, 9.243, 11.796], [8.081, 5.749, 8.866], [0.059, 10.297, 10.515], [0.14, 1.33, 9.988], [5.876, 3.805, 6.138], [3.327, 7.909, 15.791], [8.405, 7.756, 14.702], [6.512, 5.488, 11.003], [1.181, 2.559, 10.321], [10.291, 7.312, 7.861], [7.688, 7.738, 7.336], [4.943, 3.433, 7.449], [1.022, 0.879, 14.511], [8.811, 6.591, 7.668], [9.366, 3.856, 6.395], [3.839, 0.305, 6.094], [3.924, 8.429, 10.736], [5.399, 0.698, 6.49], [2.631, 1.88, 10.6], [0.906, 6.154, 11.737], [7.031, 5.826, 13.622], [5.328, 9.746, 16.471], [0.758, 4.76, 12.51], [6.757, 2.557, 11.116], [5.242, 8.067, 8.548], [7.631, 3.395, 10.05], [2.116, 4.558, 13.474], [3.756, 8.474, 9.119], [8.5, 3.417, 5.006], [6.584, 8.789, 7.925], [5.175, 2.589, 10.74], [0.813, 10.283, 11.965], [1.533, 9.385, 6.945], [3.312, 3.668, 7.238], [7.314, 9.8, 8.974], [9.118, 0.742, 13.334], [0.505, 9.265, 9.338], [5.182, 1.82, 7.681], [1.42, 0.524, 16.066], [9.994, 4.83, 13.487], [3.96, 1.806, 11.493], [1.046, 8.33, 8.124], [4.502, 0.302, 11.633], [8.402, 9.547, 23.46], [4.904, 0.483, 24.987], [8.612, 1.186, 18.749], [10.027, 8.5, 20.873], [8.576, 3.053, 16.943], [3.259, 3.012, 20.424], [10.182, 9.72, 19.196], [4.729, 4.262, 21.358], [0.226, 1.356, 19.097], [10.15, 5.415, 23.178], [1.398, 4.296, 23.464], [3.152, 0.159, 23.175], [3.15, 5.407, 23.169], [1.616, 4.336, 21.33], [10.152, 0.164, 23.167], [8.551, 10.057, 16.264], [4.436, 0.802, 17.615], [6.652, 6.883, 24.56], [1.4, 0.481, 24.988], [9.473, 7.926, 17.32], [5.523, 8.147, 19.596], [1.398, 2.923, 24.938], [6.251, 1.985, 17.336], [3.0, 0.744, 16.278], [4.897, 2.925, 24.942], [8.421, 6.301, 18.183], [3.15, 2.881, 22.982], [8.354, 9.679, 21.3], [6.462, 0.659, 20.908], [8.399, 5.735, 24.994], [1.051, 6.787, 20.681], [1.36, 9.457, 21.348], [1.932, 1.385, 20.256], [3.884, 2.53, 18.583], [10.151, 8.138, 22.981], [6.651, 8.136, 22.977], [6.676, 4.498, 20.687], [10.152, 6.885, 24.566], [4.901, 5.734, 24.983], [4.504, 1.37, 20.971], [10.152, 2.888, 22.98], [10.324, 3.147, 19.599], [3.152, 6.88, 24.557], [3.151, 8.132, 22.973], [10.153, 1.631, 24.562], [6.653, 0.164, 23.17], [6.652, 1.629, 24.565], [3.164, 10.186, 20.753], [9.083, 6.894, 20.126], [8.402, 0.482, 24.988], [1.401, 9.546, 23.459], [3.152, 1.63, 24.566], [10.327, 5.024, 20.368], [5.11, 9.518, 21.307], [8.401, 8.177, 24.933], [2.919, 6.152, 21.011], [4.9, 8.175, 24.931], [8.403, 2.923, 24.936], [4.901, 4.292, 23.463], [6.652, 5.411, 23.172], [8.402, 4.298, 23.465], [7.314, 4.485, 18.704], [3.508, 10.049, 18.821], [6.052, 6.358, 20.216], [1.404, 8.175, 24.932], [4.903, 9.546, 23.459], [3.535, 7.873, 20.236], [8.334, 9.668, 18.11], [1.403, 5.734, 24.989], [4.698, 7.536, 17.854], [6.646, 2.885, 22.985], [0.857, 9.51, 16.345], [6.966, 0.293, 14.495], [0.716, 1.526, 17.171], [9.109, 7.075, 12.201], [10.035, 8.333, 15.647], [3.145, 5.046, 19.418], [0.45, 6.978, 15.519], [10.226, 5.438, 18.354], [4.796, 4.771, 17.336], [7.244, 7.966, 18.396], [8.538, 4.553, 21.345], [2.52, 7.55, 13.433], [6.378, 10.21, 19.152], [0.141, 4.094, 15.816], [7.612, 2.601, 18.168], [3.869, 3.848, 15.266], [10.485, 9.009, 13.954], [7.836, 5.72, 16.271], [6.828, 2.486, 20.112], [1.898, 7.687, 17.981]]}, "structure_after_r2SCAN": {"cell_angstrom": [10.5, 10.5, 30.0], "elements": "O O Si O Si Si Si O O O O Si O O O O O O O Si O Si O Si O Si Si O O Si O Si O O O O O Si O O Si O Si Si O O Si O O O O Si Si O O O Si O Si O O O O O O O O Si O Si Si O Hf O O Hf O Hf O O Hf O Hf O O O O O Hf Hf O O Hf O O O O Hf O O Hf O O O O O O O Hf Hf O O O O Hf O Hf O Hf Hf O O Hf Hf Hf O O Hf O O Hf O Hf O O O O Hf O Hf O O O O Ba O Ba V O O O Ba O O Ba O Ba V O O O O Ba", "tags": "0111000110110110100101010110110110111100010001011111101100011000100111012211111112222121122112112121121111221221212222211222112122222111221121211111111111111111111", "positions_angstrom": [[1.367, 3.552, 9.037], [0.81, 3.295, 11.554], [6.952, 4.739, 9.523], [6.676, 3.215, 12.441], [2.68, 0.043, 7.242], [1.785, 3.06, 7.54], [7.221, 2.867, 5.925], [4.795, 8.616, 13.268], [9.05, 9.58, 10.856], [1.906, 1.447, 7.473], [6.509, 9.016, 11.341], [7.326, 6.118, 15.018], [5.672, 4.278, 8.629], [5.871, 6.566, 15.518], [4.571, 4.848, 12.814], [3.459, 10.0, 8.588], [3.601, 2.419, 12.734], [0.466, 3.497, 6.615], [2.461, 7.602, 8.567], [3.554, 3.788, 13.623], [6.526, 1.433, 5.524], [4.783, 7.482, 16.324], [8.234, 2.994, 7.278], [7.526, 9.999, 10.556], [9.153, 5.465, 6.548], [6.136, 4.761, 12.449], [-0.034, -0.224, 13.493], [6.089, 9.77, 6.758], [7.333, 0.986, 11.092], [4.911, 9.15, 11.809], [8.081, 5.749, 8.866], [0.032, 10.238, 10.544], [0.098, 1.274, 10.008], [5.876, 3.805, 6.138], [3.323, 7.285, 15.723], [8.334, 7.346, 14.701], [6.461, 5.422, 10.951], [1.201, 2.466, 10.27], [10.291, 7.312, 7.861], [7.688, 7.738, 7.336], [4.943, 3.433, 7.449], [1.044, 0.444, 14.561], [8.811, 6.591, 7.668], [9.366, 3.856, 6.395], [3.839, 0.305, 6.094], [3.911, 8.378, 10.728], [5.399, 0.698, 6.49], [2.628, 1.698, 10.412], [0.898, 6.046, 11.726], [7.064, 5.546, 13.492], [5.372, 8.994, 16.479], [0.755, 4.642, 12.48], [6.718, 2.447, 11.009], [5.242, 8.067, 8.548], [7.618, 3.339, 9.997], [2.065, 4.466, 13.506], [3.756, 8.474, 9.119], [8.5, 3.417, 5.006], [6.584, 8.789, 7.925], [5.159, 2.399, 10.549], [0.763, 10.151, 11.994], [1.533, 9.385, 6.945], [3.312, 3.668, 7.238], [7.314, 9.8, 8.974], [9.094, 0.536, 13.476], [0.505, 9.265, 9.338], [5.182, 1.82, 7.681], [1.479, -0.045, 16.069], [9.913, 4.61, 13.34], [3.933, 1.682, 11.353], [1.046, 8.33, 8.124], [4.484, 0.205, 11.655], [8.338, 8.516, 23.352], [4.84, -0.548, 24.88], [8.55, 0.394, 18.687], [9.983, 7.588, 20.785], [8.548, 2.286, 16.888], [3.172, 2.178, 20.353], [10.117, 8.91, 19.159], [4.7, 3.292, 21.263], [0.168, 0.532, 19.059], [10.086, 4.384, 23.071], [1.334, 3.265, 23.356], [3.088, -0.872, 23.068], [3.087, 4.376, 23.062], [1.558, 3.421, 21.226], [10.088, -0.866, 23.06], [8.625, 9.38, 16.312], [4.451, 0.014, 17.633], [6.588, 5.852, 24.453], [1.336, -0.55, 24.881], [9.464, 7.221, 17.272], [5.462, 7.32, 19.558], [1.334, 1.892, 24.831], [6.233, 1.218, 17.247], [3.074, 0.083, 16.212], [4.833, 1.894, 24.834], [8.479, 5.517, 18.048], [3.086, 1.85, 22.874], [8.311, 8.667, 21.21], [6.322, -0.102, 20.889], [8.335, 4.704, 24.887], [1.001, 5.896, 20.602], [1.297, 8.531, 21.257], [1.859, 0.516, 20.201], [3.84, 1.731, 18.529], [10.087, 7.107, 22.874], [6.587, 7.105, 22.87], [6.62, 3.709, 20.6], [10.088, 5.854, 24.459], [4.838, 4.703, 24.876], [4.423, 0.498, 20.878], [10.088, 1.858, 22.873], [10.199, 2.298, 19.556], [3.088, 5.849, 24.449], [3.088, 7.102, 22.866], [10.089, 0.6, 24.454], [6.589, -0.867, 23.063], [6.588, 0.598, 24.458], [3.071, 9.3, 20.663], [9.034, 5.962, 20.026], [8.339, -0.549, 24.88], [1.337, 8.516, 23.352], [3.088, 0.599, 24.459], [10.27, 4.155, 20.284], [5.036, 8.642, 21.223], [8.337, 7.146, 24.826], [2.874, 5.33, 20.95], [4.837, 7.144, 24.824], [8.34, 1.892, 24.828], [4.837, 3.261, 23.356], [6.588, 4.38, 23.064], [8.338, 3.268, 23.358], [7.287, 3.749, 18.612], [3.428, 9.24, 18.726], [5.825, 5.517, 20.21], [1.34, 7.144, 24.825], [4.839, 8.515, 23.352], [3.418, 7.069, 20.131], [8.267, 8.877, 18.133], [1.34, 4.703, 24.882], [4.643, 6.755, 17.798], [6.582, 1.854, 22.877], [0.892, 8.935, 16.269], [6.954, -0.29, 14.623], [0.778, 0.888, 17.208], [9.066, 6.906, 12.181], [9.97, 7.88, 15.623], [3.095, 4.224, 19.368], [0.357, 6.524, 15.347], [10.243, 4.606, 18.222], [4.773, 3.996, 17.35], [7.215, 7.125, 18.414], [8.473, 3.642, 21.257], [2.452, 7.452, 13.432], [6.308, 9.438, 19.12], [-0.08, 3.455, 15.554], [7.59, 1.827, 18.12], [3.916, 3.552, 15.124], [10.352, 8.682, 13.881], [7.961, 5.07, 16.07], [6.744, 1.696, 19.996], [1.848, 6.908, 17.86]]}, "run_times": ["melt and quench of 2 cells with the learned potential PET-MAD, 64 runs (163 atoms): 2,195 to 5,053 s each on 4 vCPUs (AMD EPYC, Intel Xeon).", "r²SCAN relaxation, 128 runs (163 atoms): 127 to 901 s each on 16 vCPUs (AMD EPYC, Intel Xeon).", "HSE06 single point, 4 runs (163 atoms): 440 to 866 s each on 16 vCPUs (AMD EPYC, Intel Xeon)."]}